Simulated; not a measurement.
{"formula": "InIrBr6", "space_group": "C2", "property": "orbital make-up of the electronic states", "method": {"name": "r²SCAN+rVV10, with Löwdin's projections of the states", "program": "our DFT code", "known_error": "In our tests on 61 crystals, our DFT code and VASP agreed within 0.05 eV on a centre and 1 point on a share nine times in ten, but another choice of orbitals often changes a share by 10 to 60% of itself, and typically moves a centre by 0.1 eV, or by 0.3 for an early metal's d and 0.7 for a metal's p."}, "notes": ["Our DFT code projects the states on free atoms' orbitals, made orthogonal by Löwdin's method, and our own script averages over energy, so counts and shares are approximate.", "A shell's centre is the mean energy of the middle 80% of its filled states, over all its element's atoms, and its marks are the means around their 10% and 90% points. Its count includes its share of the bonds, so a formally empty shell has one too.", "Energies are from the valence-band top, and states are counted down to −12 eV, or −17 for In 5s, In 5p and Br 4p. A shell may have gaps between its marks, so its centre is a mean and needn't be a level. Weight in a distant band can pull a mark far out, and the centre too.", "The shares of the highest filled and the lowest empty state are means over any states that are degenerate with them. Those within 0.3 eV can differ, since a flatter band nearby can outweigh that state.", "The rest of the states lies in shells that aren't named, such as most elements' outer s, or in no orbital, as between the atoms. Most metals' empty p shells aren't projected on, so their neighbours' counts and shares take in part of that weight.", "These states are calculated without spin–orbit coupling, which would split Br 4p, In 5p and Ir 5d.", "The remaining notes are on the crystal's structure and ground state.", "In our tests on compounds of Rh, Ir, Pd, Pt or Au with oxygen or a halogen, the gap in r²SCAN+rVV10 was typically 30 to 50% narrower than HSE06's, which may itself be too wide."], "structure": {"cell": {"a": 6.59, "b": 11.373, "c": 6.475, "beta": 109.12}, "sites": [["In", "2a", 0, 0, 0], ["Ir", "2a", 0, 0.6664, 0], ["Br", "4c", 0.226, 0.8213, 0.2401], ["Br", "4c", 0.2324, 0.6651, 0.7648], ["Br", "4c", 0.2323, 0.5132, 0.2381]], "relaxed_in": "r²SCAN+rVV10", "starting_structure": "a calculated one from the Open Quantum Materials Database"}, "values": {"filled_shells": {"In 5s": {"electrons_per_atom": 1.0, "centre_eV": -6.28, "lower_mark_eV": -13.7, "upper_mark_eV": -2.4}, "In 5p": {"electrons_per_atom": 1.5, "centre_eV": null, "lower_mark_eV": null, "upper_mark_eV": -2.0}, "Ir 5d": {"electrons_per_atom": 7.6, "centre_eV": -2.23, "lower_mark_eV": -4.6, "upper_mark_eV": -0.2}, "Br 4p": {"electrons_per_atom": 5.2, "centre_eV": -2.74, "lower_mark_eV": -5.0, "upper_mark_eV": -1.0}}, "shares_within_0.3_eV_of_the_valence_band_top_percent": {"Ir 5d": 54, "Br 4p": 44, "In 5p": 1, "the rest": 1}, "shares_within_0.3_eV_of_the_conduction_band_bottom_percent": {"Ir 5d": 47, "Br 4p": 43, "In 5s": 3, "In 5p": 2, "the rest": 6}, "shares_of_the_highest_filled_state_percent": {"Ir 5d": 50, "Br 4p": 49, "In 5p": 1, "the rest": 1}, "shares_of_the_lowest_empty_state_percent": {"Ir 5d": 51, "Br 4p": 40, "In 5p": 3, "the rest": 6}}, "ground_state": {"method": "r²SCAN+rVV10", "program": "our DFT code", "energy_above_hull_meV_per_atom": 0, "magnetic_order": "none"}, "notes_on_the_results": {"notes": ["Part of In 5p lies far down, among the s bands, which pull its lower mark down to −15.2 eV, and can pull its centre too, which comes out at −7.56 eV, so neither is given as a value."]}, "run_times": {"this_property": ["Our DFT code, r²SCAN+rVV10 single point with density of states (8 atoms, 100 k-points, 900-point k-mesh for the density of states): 30 s on 16 vCPUs (Intel Xeon)."]}}